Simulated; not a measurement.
{"formula": "Na2MnInCl6", "space_group": "R3", "property": "relaxed structure and formation energy", "method": {"name": "r²SCAN+U+rVV10 (U = 1.7 eV on Mn)", "program": "dft", "known_error": "On oxides and halides with a U in our tests, it missed measured formation enthalpies by 0.03 eV per atom and volumes by 2% on average. Its competing phases and elements may have used any of our builds. Put on one zero, their energies agreed within 0.13 meV per atom in nine of ten, but about one magnetic run in fifty ended in another state."}, "notes": ["A learned potential took the relaxation's first steps, and DFT finished it. No distortion of lower symmetry was looked for, except any that an order of spins or orbitals brings, so the crystal may be unstable against one.", "The hull is built from a list of measured and predicted phases of these elements, in the same method. Most of those were relaxed by a learned potential and then loosely by DFT, which in a few left the potential's cell as it was.", "The energies of the metals with a U, and of O₂, F₂ and Cl₂, each have a shift that is fitted to measured formation enthalpies.", "A label such as Na1 counts that element's sites, in the structure's order.", "The formation energy is relative to bcc Na, Mn's fitted energy, fcc In and Cl₂'s fitted energy.", "Our list of phases has no other structure of this formula, so none was compared.", "r²SCAN+U+rVV10 can choose the wrong magnetic order, or give one to a crystal that really has none."], "caution": "Some of these results are doubtful; see the notes after them.", "structure": {"cell": {"a": 6.792, "c": 18.204}, "sites": [["Na", "3a", 0, 0, 0], ["Na", "3a", 0, 0, 0.4942], ["Mn", "3a", 0, 0, 0.6948], ["In", "3a", 0, 0, 0.1985], ["Cl", "9b", 0.0033, 0.3687, 0.4325], ["Cl", "9b", 0.0461, 0.682, 0.2719]], "relaxed_in": "r²SCAN+U+rVV10 (U = 1.7 eV on Mn)", "before_relaxation": {"source": "a calculated one from the Alexandria database", "space_group": "R3", "cell": {"a": 6.906, "c": 18.483}, "sites": [["Na", "3a", 0, 0, 0], ["Na", "3a", 0, 0, 0.4936], ["Mn", "3a", 0, 0, 0.6964], ["In", "3a", 0, 0, 0.2003], ["Cl", "9b", 0.0094, 0.3815, 0.4344], ["Cl", "9b", 0.0571, 0.692, 0.2763]]}}, "values": {"formation_energy_eV_per_atom": -1.617, "energy_above_hull_meV_per_atom": 86, "band_gap_eV": 0.0, "states_at_fermi_level_per_eV_per_atom": 0.04, "unenhanced_sommerfeld_coefficient_mJ_per_K2_per_mol_of_atoms": 0.1, "density_g_per_cm3": 2.94, "volume_Å3_per_atom": 24.24, "magnetic_order": "ferromagnetic", "kind_of_order_is_decided_in_this_method": true, "net_moment_μB_per_formula_unit": 4.01, "dimensions_of_bonding": 3, "is_polar": true, "nearest_neighbours_Å": {"Mn–Cl": 2.5, "In–Cl": 2.69, "Na–Cl": 2.72}, "neighbours": {"Na1": "6 Cl (3 at 2.72 and 3 at 2.83 Å) [NaCl₆ octahedron, angles 79 to 104°]", "Na2": "6 Cl (3 at 2.73 and 3 at 2.85 Å) [NaCl₆ octahedron, angles 75 to 104°]", "Mn": "6 Cl (3 at 2.50 and 3 at 2.58 Å) [MnCl₆ octahedron, angles 84 to 96°]", "In": "6 Cl (3 at 2.69 and 3 at 2.83 Å) [InCl₆ octahedron, angles 84 to 97°]", "Cl1": "1 Mn at 2.50 Å, 2 Na at 2.73 and 2.83 Å and 1 In at 2.83 Å", "Cl2": "1 Mn at 2.58 Å, 1 In at 2.69 Å and 2 Na at 2.72 and 2.85 Å"}, "shortest_distances_of_other_pairs_Å": {"Na–In": 3.61, "Na–Mn": 3.65}, "lowest_mixture_of_other_formulas": [{"formula": "Na3InCl6", "space_group": "P-31c", "share_of_atoms": 0.5, "formation_energy_eV_per_atom": -1.81, "structure_is_from": "the Materials Project"}, {"formula": "MnInCl3", "space_group": "Pnma", "share_of_atoms": 0.25, "formation_energy_eV_per_atom": -1.373, "structure_is_by_analogy": true}, {"formula": "MnCl2", "space_group": "R-3m", "share_of_atoms": 0.125, "formation_energy_eV_per_atom": -1.635, "structure_is_from": "the Materials Project"}, {"formula": "Na6MnCl8", "space_group": "Fm-3m", "share_of_atoms": 0.125, "formation_energy_eV_per_atom": -2.003, "structure_is_from": "the Materials Project"}], "energy_above_that_mixture_meV_per_atom": 86}, "notes_on_the_results": {"notes": ["The states at the Fermi level are averaged over about 0.1 eV. Its bands overlap so little that this average may be what gives it most of them, so they and the Sommerfeld coefficient are only rough.", "Through its 6 Cl, Na1 shares a face with 1 In, edges with 3 Mn, and corners with 6 Na (Na–Cl–Na 123 to 129°) and 3 In. Through its 6 Cl, Na2 shares a face with 1 Mn, edges with 3 In, and corners with 6 Na (Na–Cl–Na 123 to 129°) and 3 Mn. Through its 6 Cl, Mn shares a face with 1 Na, edges with 3 Na, and corners with 3 Na and 6 In. Through its 6 Cl, In shares a face with 1 Na, edges with 3 Na, and corners with 3 Na and 6 Mn.", "The Mn ions lie on a symmetry axis and, by a rough count from the net moment, may have their d level partly filled, and no run started from a Jahn–Teller distortion that alternates from ion to ion. So r²SCAN+U+rVV10 could have missed a gap that needs such a distortion, or an order of the orbitals or charges.", "Occupations of the d shells' natural orbitals, out of 1 for each spin, with U = 1.7 eV on Mn: Mn, majority 1.00 × 3, 0.99 × 2 and minority 0.10 × 2, 0.03 × 3.", "The electrons with a U may settle in several states, and this is the lowest that a search found in this cell.", "It has no gap, as the valence and conduction bands overlap, by at least 0.08 eV.", "The crystal comes out as a metal with its U, which suits insulators: a U favours moments, and an order of charges or orbitals that would open a gap can be missed."]}, "run_times": {"relaxation_and_ground_state": ["The learned potential PET-OMat, first guess at the structure, which DFT may not use (10 atoms): 8 s on 4 vCPUs (AMD EPYC).", "r²SCAN+U+rVV10 single point, 5 runs (10 atoms, spin-polarised): from 10 s (25 k-points, light settings) to 49 s (98 k-points, light settings) on 4 vCPUs (Intel Xeon), summing to 99 s.", "r²SCAN+U+rVV10 single point, 9 runs (spin-polarised): from 8 s (20 atoms, 49 k-points, light settings) to 1.7 min (40 atoms, 64 k-points, light settings) on 16 vCPUs (Intel Xeon), summing to 4.8 min.", "r²SCAN+U+rVV10 search for the lowest filling of the orbitals, 2 runs (10 atoms, 16 k-points, spin-polarised, light settings): 41 to 53 s each on 4 vCPUs (Intel Xeon).", "r²SCAN+U+rVV10 relaxation, 2 runs (spin-polarised): 31 s (20 atoms, 36 k-points, 4 steps) and 74 s (10 atoms, 196 k-points, 5 steps) on 16 vCPUs (Intel Xeon).", "r²SCAN+U+rVV10 single point with band energies, 3 runs (10 atoms, 432 k-points, spin-polarised): from 30 s (bands at 7 k-points) to 48 s (bands at 172 k-points) on 16 vCPUs (Intel Xeon), summing to 1.8 min.", "Together these used 2.5 vCPU-hours."]}}